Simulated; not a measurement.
{"material": "amorphous SiO₂/largely crystalline HfO₂ with an oxide layer of 50% In and 50% Sn", "family": "dipole layers between amorphous silica and largely crystalline hafnia", "design": {"dopant": "Sn", "codopant": "In", "share": 50}, "added_cations_1e14_per_cm2": {"In": 3.63, "Sn": 3.63}, "method": "Learned potentials made this structure. NEP89 quenched the two films, and PET-MAD relaxed them, and then, with every mass set to 25 u, melted the middle of the stack at 5000 K, held it at 3200 K for 4.5 ps, cooled it to 1400 K in 9 ps and then to 100 K, and relaxed it. r²SCAN at 500 eV (PAW, Γ point, dipole correction) then relaxed it for up to 12 steps, towards 0.12 eV/Å. Atoms tagged 0 stayed where the potentials put them, and those tagged 2 moved as one body. The undoped stacks' and crystalline oxides' values were calculated beforehand in the DFT code, with the same PAW files. A threshold shift is the vacuum step of a blank, which is the same stack with a layer of HfO₂, less this stack's.", "check_against_measurements": "This method missed its check: for six elements, differences between mean shifts were 0.32 V off, where 0.25 was allowed and predicting no change gives 0.44. That supports a large change's direction, and not its size. The other quantities are unchecked. No measured shift was compared for In. No measured shift was compared for Sn.", "limits": "There is no silicon channel, gate metal or fixed charge, and the layer was put at the interface by hand. The potentials have no explicit long-range electrostatics. PET-MAD's energies favour large dipoles more than r²SCAN's do, so it probably exaggerates differences between layers. The slab's free faces can set its gap. The melt's height is fixed by an assumed volume for each oxide, which the added thickness mostly repeats.", "note": "This is one small glass. Its step scatters from glass to glass by 0.6 to 1.2 V, depending on the layer, so only the mean of many is a prediction. A state's shares are as the DFT code divides it among the atoms, and another division would give other shares.", "zero_of_the_shifts": "The blank only adds HfO₂ to HfO₂, which should shift nothing, yet its vacuum step lies 0.26 ± 0.05 V from that of the stack with no layer, for an unknown cause. So the zero of these shifts is unsure by about that much, and those from the blank were mostly more negative than the measured ones. This layer's mean shift is negative from the blank and positive from the stack with no layer, so the calculation doesn't show which way it moves a threshold.", "threshold_shift_of_all_cells_V": {"mean": -0.106, "standard_error": 0.069, "cells": 125, "mean_from_the_stack_with_no_layer": 0.149}, "r2SCAN": {"vacuum_step_hafnia_less_silica_eV": -0.633, "slab_gap_eV": 2.976, "highest_filled_state_shares": {"O": 0.95, "Si": 0.01, "Hf": 0.03, "Sn": 0.0, "In": 0.0}, "lowest_empty_state_shares": {"O": 0.61, "Si": 0.04, "Hf": 0.03, "Sn": 0.15, "In": 0.17}, "threshold_shift_V": -0.719, "largest_force_left_eV_per_angstrom": 0.047, "dopants": {"In": {"effective_coordination_number": 4.88, "oxygen_bond_angstrom": 2.133, "share_of_its_oxygens_on_Si": 0.24, "share_of_its_oxygens_on_Hf": 0.65}, "Sn": {"effective_coordination_number": 5.11, "oxygen_bond_angstrom": 2.02, "share_of_its_oxygens_on_Si": 0.39, "share_of_its_oxygens_on_Hf": 0.5}}, "Si_O_Si_bridges": 43, "oxygens_on_one_Si": 10, "O_O_bonds": 0}, "structure_from_the_learned_potentials": {"cell_angstrom": [10.5, 10.5, 29.0], "elements": "O O O O Si O O Si O Si O Si O O O O O Si Si O O Si Si Si O Si O O O Si O O O Si Si O O O Si O Si O O Si O Si O O Si O O O O O Si O O O O O O Si O Si Si O O O Si O O Si O O Hf O O O O O Hf O Hf Hf O O O Hf Hf O Hf Hf O O Hf Hf O O O O O O O O O Hf O O Hf Hf O O O O O O O Hf O O O Hf Hf Hf O Hf Hf O O O Hf O O O Hf O O O Hf O Hf O Hf O O Sn O O In Sn In O O O In Sn O O O Sn In O O O O O", "tags": "1110101011001110101010100111111101010000011100000000000110011100111100011122121222121121222221111111221212212122121121211121112222122112211121221111111111111111111111", "positions_angstrom": [[4.188, 9.744, 12.058], [7.918, 8.314, 9.852], [7.581, 3.475, 12.041], [5.884, 2.443, 5.635], [0.811, 2.055, 11.664], [0.564, 1.267, 5.55], [9.811, 2.268, 12.22], [8.22, 1.629, 8.435], [8.857, 5.942, 9.329], [4.047, 5.18, 10.51], [4.979, 0.571, 7.4], [3.121, 4.092, 7.818], [5.024, 1.884, 12.233], [0.86, 9.494, 9.919], [1.746, 8.598, 12.337], [8.508, 2.124, 5.395], [9.625, 9.441, 11.766], [9.2, 8.319, 6.012], [1.468, 8.196, 9.168], [8.0, 7.351, 5.406], [5.634, 1.077, 9.898], [5.835, 0.018, 8.653], [8.354, 8.474, 11.439], [1.862, 1.843, 8.912], [3.276, 1.653, 5.766], [4.429, 7.736, 9.212], [8.403, 1.984, 9.985], [3.163, 4.936, 9.191], [10.212, 4.839, 11.415], [3.207, 8.888, 13.084], [7.558, 0.884, 12.303], [0.696, 6.91, 9.832], [7.012, 6.582, 7.683], [9.966, 6.11, 10.505], [3.934, 6.487, 6.305], [2.982, 8.173, 9.726], [9.583, 1.3, 7.632], [5.411, 6.386, 5.61], [4.66, 1.943, 6.585], [0.157, 7.94, 5.363], [6.974, 6.236, 6.082], [1.226, 0.554, 12.074], [3.21, 1.884, 9.897], [8.34, 2.068, 11.598], [1.915, 0.639, 7.82], [9.534, 1.0, 6.028], [1.792, 3.168, 7.95], [2.84, 7.321, 5.445], [8.152, 7.243, 8.643], [7.395, 0.229, 8.247], [2.162, 9.77, 5.559], [4.149, 7.168, 7.746], [7.429, 4.682, 5.764], [3.195, 5.057, 6.53], [1.643, 8.293, 5.942], [4.966, 3.786, 10.698], [4.937, 6.52, 10.205], [9.048, 9.944, 5.761], [7.467, 2.858, 7.677], [9.072, 6.991, 11.702], [3.156, 5.268, 11.85], [4.628, 2.115, 10.634], [4.41, 3.12, 7.674], [1.981, 0.748, 6.175], [2.585, 4.322, 13.071], [0.718, 2.034, 10.026], [5.419, 9.022, 9.083], [1.89, 3.046, 12.342], [7.337, 3.072, 6.069], [9.196, 7.953, 7.615], [1.437, 8.235, 7.539], [0.741, 9.613, 11.555], [6.462, 3.46, 15.021], [1.997, 8.129, 18.005], [2.118, 0.402, 23.209], [0.365, 6.801, 23.634], [2.142, 2.93, 18.207], [2.121, 9.649, 21.625], [0.554, 0.329, 19.264], [5.619, 9.656, 21.622], [9.117, 0.403, 23.207], [5.618, 7.129, 21.822], [9.077, 4.576, 19.454], [5.618, 0.406, 23.206], [9.162, 8.391, 18.022], [7.337, 3.317, 20.006], [5.618, 1.879, 21.816], [7.314, 1.962, 18.495], [7.369, 8.243, 22.105], [7.369, 4.36, 23.578], [5.618, 5.655, 23.21], [0.37, 2.988, 22.107], [3.869, 4.36, 23.582], [3.918, 1.935, 16.3], [9.152, 9.887, 19.469], [0.556, 4.79, 15.876], [5.449, 6.534, 18.32], [6.145, 9.116, 17.783], [2.914, 9.804, 14.418], [3.784, 0.51, 19.983], [0.368, 4.358, 23.579], [9.119, 7.124, 21.813], [4.163, 5.534, 16.062], [7.371, 6.803, 23.632], [7.345, 8.493, 19.975], [7.369, 2.993, 22.105], [2.118, 7.121, 21.819], [3.554, 5.68, 19.416], [3.867, 8.241, 22.109], [0.283, 7.161, 18.359], [7.368, 9.61, 23.58], [0.367, 9.608, 23.576], [7.408, 0.528, 19.917], [2.118, 1.871, 21.818], [5.734, 3.717, 17.796], [3.97, 8.485, 19.901], [3.866, 6.801, 23.637], [5.54, 4.867, 19.496], [9.119, 1.874, 21.818], [9.646, 5.74, 17.322], [4.005, 3.284, 19.937], [1.994, 4.456, 19.504], [3.868, 2.992, 22.107], [7.216, 7.523, 18.043], [0.351, 8.455, 20.0], [2.266, 9.642, 19.445], [2.118, 5.652, 23.211], [5.618, 4.407, 21.624], [3.868, 1.551, 23.633], [3.87, 9.61, 23.582], [4.108, 10.135, 15.909], [7.367, 1.553, 23.631], [9.116, 9.652, 21.622], [1.674, 4.97, 14.21], [5.62, 9.89, 19.557], [9.119, 4.401, 21.621], [0.368, 1.55, 23.637], [0.163, 3.198, 19.871], [3.569, 6.833, 17.632], [2.959, 0.02, 17.642], [9.118, 5.654, 23.205], [0.373, 2.967, 16.219], [0.369, 8.238, 22.104], [2.12, 4.4, 21.626], [7.029, 6.653, 16.103], [5.842, 3.675, 13.031], [1.739, 5.63, 17.463], [0.316, 5.735, 19.752], [0.229, 1.944, 17.988], [3.746, 1.797, 18.441], [5.365, 6.871, 14.778], [8.54, 3.485, 17.751], [7.07, 8.72, 12.353], [9.338, 4.977, 14.731], [7.88, 4.762, 16.204], [4.706, 3.658, 15.977], [3.986, 7.525, 13.452], [7.519, 5.82, 19.348], [5.677, 10.384, 14.691], [5.936, 10.362, 12.757], [8.658, 5.174, 12.836], [5.585, 1.044, 18.17], [3.996, 3.859, 13.862], [4.25, 8.156, 16.248], [8.91, 0.851, 17.946], [6.504, 5.568, 13.288]]}, "structure_after_r2SCAN": {"cell_angstrom": [10.5, 10.5, 29.0], "elements": "O O O O Si O O Si O Si O Si O O O O O Si Si O O Si Si Si O Si O O O Si O O O Si Si O O O Si O Si O O Si O Si O O Si O O O O O Si O O O O O O Si O Si Si O O O Si O O Si O O Hf O O O O O Hf O Hf Hf O O O Hf Hf O Hf Hf O O Hf Hf O O O O O O O O O Hf O O Hf Hf O O O O O O O Hf O O O Hf Hf Hf O Hf Hf O O O Hf O O O Hf O O O Hf O Hf O Hf O O Sn O O In Sn In O O O In Sn O O O Sn In O O O O O", "tags": "1110101011001110101010100111111101010000011100000000000110011100111100011122121222121121222221111111221212212122121121211121112222122112211121221111111111111111111111", "positions_angstrom": [[4.216, 9.621, 11.926], [7.904, 8.298, 9.852], [7.49, 3.338, 11.98], [5.884, 2.443, 5.635], [0.728, 1.974, 11.611], [0.564, 1.267, 5.55], [9.743, 2.14, 12.209], [8.22, 1.629, 8.435], [8.851, 5.931, 9.293], [4.003, 5.186, 10.503], [4.979, 0.571, 7.4], [3.121, 4.092, 7.818], [4.934, 1.775, 12.204], [0.772, 9.426, 9.885], [1.708, 8.53, 12.255], [8.508, 2.124, 5.395], [9.594, 9.404, 11.781], [9.2, 8.319, 6.012], [1.452, 8.156, 9.158], [8.0, 7.351, 5.406], [5.622, 1.095, 9.865], [5.835, 0.018, 8.653], [8.346, 8.421, 11.439], [1.862, 1.843, 8.912], [3.276, 1.653, 5.766], [4.418, 7.74, 9.217], [8.41, 1.956, 9.972], [3.162, 4.945, 9.166], [10.134, 4.742, 11.325], [3.196, 8.79, 12.95], [7.469, 0.74, 12.183], [0.721, 6.83, 9.789], [7.012, 6.582, 7.683], [9.975, 6.053, 10.459], [3.934, 6.487, 6.305], [2.967, 8.183, 9.712], [9.583, 1.3, 7.632], [5.411, 6.386, 5.61], [4.66, 1.943, 6.585], [0.157, 7.94, 5.363], [6.974, 6.236, 6.082], [1.209, 0.494, 12.012], [3.182, 1.854, 9.889], [8.277, 1.955, 11.576], [1.915, 0.639, 7.82], [9.534, 1.0, 6.028], [1.792, 3.168, 7.95], [2.84, 7.321, 5.445], [8.152, 7.243, 8.643], [7.395, 0.229, 8.247], [2.162, 9.77, 5.559], [4.149, 7.168, 7.746], [7.429, 4.682, 5.764], [3.195, 5.057, 6.53], [1.643, 8.293, 5.942], [4.89, 3.757, 10.73], [4.912, 6.512, 10.205], [9.048, 9.944, 5.761], [7.467, 2.858, 7.677], [9.098, 6.947, 11.657], [2.996, 5.257, 11.748], [4.584, 2.061, 10.627], [4.41, 3.12, 7.674], [1.981, 0.748, 6.175], [2.432, 4.287, 12.94], [0.67, 1.975, 9.977], [5.416, 9.019, 9.073], [1.803, 2.988, 12.223], [7.337, 3.072, 6.069], [9.196, 7.953, 7.615], [1.437, 8.235, 7.539], [0.698, 9.556, 11.521], [6.203, 3.206, 14.84], [1.556, 7.852, 17.682], [1.71, 0.042, 22.864], [-0.042, 6.44, 23.288], [1.701, 2.604, 17.893], [1.714, 9.288, 21.279], [0.147, 0.024, 18.879], [5.211, 9.296, 21.276], [8.709, 0.043, 22.862], [5.21, 6.769, 21.477], [8.724, 4.229, 19.151], [5.21, 0.046, 22.86], [8.769, 8.059, 17.715], [6.949, 2.973, 19.666], [5.21, 1.519, 21.47], [6.9, 1.632, 18.135], [6.961, 7.882, 21.76], [6.961, 4.0, 23.233], [5.21, 5.295, 22.865], [-0.038, 2.628, 21.762], [3.462, 3.999, 23.236], [3.539, 1.716, 16.023], [8.75, 9.572, 19.129], [0.279, 4.519, 15.627], [5.096, 6.256, 18.121], [5.721, 8.82, 17.412], [3.016, 9.694, 14.279], [3.403, 0.179, 19.674], [-0.04, 3.998, 23.233], [8.711, 6.764, 21.467], [3.851, 5.264, 15.926], [6.963, 6.442, 23.287], [6.922, 8.189, 19.633], [6.961, 2.632, 21.759], [1.71, 6.761, 21.474], [3.206, 5.321, 19.166], [3.459, 7.88, 21.764], [-0.109, 6.844, 18.085], [6.961, 9.25, 23.235], [-0.041, 9.248, 23.23], [6.97, 0.213, 19.561], [1.71, 1.511, 21.472], [5.471, 3.404, 17.51], [3.551, 8.117, 19.451], [3.458, 6.441, 23.292], [5.2, 4.536, 19.201], [8.712, 1.514, 21.472], [9.316, 5.355, 17.089], [3.629, 2.93, 19.578], [1.604, 4.147, 19.171], [3.46, 2.632, 21.761], [6.833, 7.206, 17.768], [-0.06, 8.158, 19.676], [1.839, 9.353, 19.104], [1.71, 5.292, 22.865], [5.21, 4.047, 21.278], [3.46, 1.191, 23.288], [3.462, 9.249, 23.237], [4.137, 9.838, 15.894], [6.959, 1.193, 23.285], [8.708, 9.292, 21.277], [1.477, 4.89, 14.057], [5.203, 9.578, 19.227], [8.711, 4.041, 21.276], [-0.04, 1.189, 23.291], [-0.224, 2.855, 19.539], [3.204, 6.607, 17.489], [2.632, -0.304, 17.338], [8.71, 5.294, 22.859], [0.032, 2.684, 15.83], [-0.039, 7.877, 21.759], [1.713, 4.04, 21.28], [6.728, 6.327, 15.886], [5.712, 3.566, 12.895], [1.389, 5.34, 17.254], [-0.064, 5.42, 19.49], [-0.218, 1.649, 17.591], [3.316, 1.487, 18.122], [5.06, 6.602, 14.644], [8.242, 3.085, 17.45], [7.066, 8.589, 12.363], [9.088, 4.804, 14.518], [7.618, 4.447, 15.96], [4.398, 3.406, 15.751], [3.907, 7.372, 13.21], [7.183, 5.489, 19.017], [5.728, 10.204, 14.694], [5.903, 10.204, 12.768], [8.471, 5.121, 12.638], [5.157, 0.685, 17.75], [3.84, 3.804, 13.687], [3.88, 7.838, 16.026], [8.492, 0.495, 17.606], [6.331, 5.445, 13.098]]}, "run_times": ["melt and quench of 2 cells with the learned potential PET-MAD, 64 runs (166 atoms): 2,500 to 6,075 s each on 4 vCPUs (AMD EPYC, Intel Xeon).", "r²SCAN relaxation, 127 runs (166 atoms): 131 to 1,155 s each on 16 vCPUs (AMD EPYC, Intel Xeon).", "HSE06 single point, 4 runs (166 atoms): 437 to 1,219 s each on 16 vCPUs (AMD EPYC, Intel Xeon)."]}